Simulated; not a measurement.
{"formula": "BaAg2MgV2O8", "space_group": "P-3", "property": "large polarons", "method": {"name": "r²SCAN, by Fröhlich's model and Feynman's solution of it, from the band masses, the Born charges and the vibrations at Γ", "program": "dft", "known_error": "In our tests on six simple semiconductors and halides, the electrons' coupling lay within 20% of the value that follows from measurements in five (listed by Devreese, arXiv:cond-mat/0004497) and was half of it in CuCl (whose measured phonon we took from memory), and holes, edges of d or f bands and compounds of Pb, Bi or Po weren't tested."}, "notes": ["Masses are in electron masses, at the polar phonons' energy from each band edge, and α is the Fröhlich coupling. The model leaves out short-range forces, which can trap a carrier whatever its α.", "Here k is in the reciprocal vectors of the cell that is given.", "The remaining notes are on the crystal's structure and ground state.", "r²SCAN puts Cu's and Ag's filled d levels too high, so such a compound's gap is typically 0.8 to 1.5 eV too narrow, and can close."], "caution": "Some of these results are doubtful; see the notes after them.", "structure": {"cell": {"a": 5.509, "c": 7.215}, "sites": [["Ag", "2d", "1/3", "2/3", 0.3174], ["Ba", "1a", 0, 0, 0], ["Mg", "1b", 0, 0, 0.5], ["V", "2d", "1/3", "2/3", 0.7489], ["O", "2d", "1/3", "2/3", 0.9815], ["O", "6g", 0.0897, 0.3332, 0.6757]], "relaxed_in": "r²SCAN", "starting_structure": "a calculated one from the Materials Cloud three-dimensional crystals database, as copied in the data set Massive Atomic Diversity"}, "values": {"electron_frohlich_coupling": 8.05, "electron_polaron_binding_meV": null, "electron_polaron_mass_m_e": null, "hole_frohlich_coupling": 7.08, "hole_polaron_binding_meV": null, "hole_polaron_mass_m_e": null, "mean_longitudinal_polar_phonon_meV": 35}, "ground_state": {"method": "r²SCAN", "program": "dft", "energy_above_hull_meV_per_atom": 0, "magnetic_order": "none"}, "notes_on_the_results": {"notes": ["ε∞ is 4.21 and ε₀ is 14.6, and 1/ε∞ − 1/ε₀, as a mean over directions, is 0.168. The longitudinal polar modes that screen most lie between 8 and 112 meV. One mean stands for them only roughly.", "Electrons, at L: the conductivity mass is 4.9, and α uses ⟨√m⟩² = 4.8. Summed over the polar modes, α is 8.05, and with a mean phonon of 35 meV the length √(ħ/2mω) is 4.7 Å. The polaron is bound by 347 meV, and its mass is 270. By direction and band, the masses run from about 2.7 to 11 or more, so one mass stands for them only roughly. The polaron's binding and mass count as no value, since so strongly coupled a carrier may well trap itself and hop, which a large polaron's model doesn't describe. Another valley, 0.05 eV further from the gap, is left out.", "Holes, at a point near k = (0.47, −0.03, 0.33): the conductivity mass is 2.8, and α uses ⟨√m⟩² = 4.0. Summed over the polar modes, α is 7.08, and with a mean phonon of 36 meV the length √(ħ/2mω) is 5.1 Å. The polaron is bound by 298 meV, and its mass is 260. With the band's anisotropy, the coupling is taken to add to the polaron's mass as α = 9.64 would in a round band. By direction and band, the masses run from about 1.6 to 25 or more, so one mass stands for them only roughly. The polaron's binding and mass count as no value, since so strongly coupled a carrier may well trap itself and hop, which a large polaron's model doesn't describe."]}, "run_times": {"this_property": ["r²SCAN DFPT Γ-point phonons, permittivity and Born charges with their ground state (14 atoms, 4×4×4 k-mesh, 4×4×4 k-mesh for the field's response in a reduced basis): 6.3 min on 16 vCPUs (Intel Xeon).", "r²SCAN single point with band energies, 2 runs (14 atoms, 4×4×4 k-mesh): 15 s (bands at 189 k-points) and 23 s (bands at 393 k-points) on 16 vCPUs.", "r²SCAN single point with band energies, 4 runs (14 atoms, 4×4×4 k-mesh): from 6 s to 9 s (both of those: bands at 3 k-points) on 4 vCPUs (Intel Xeon), summing to 31 s.", "Together these used 1.9 vCPU-hours."]}}